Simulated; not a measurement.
{"material": "amorphous SiO₂/largely crystalline HfO₂ with an oxide layer of 75% V and 25% Zr", "family": "dipole layers between amorphous silica and largely crystalline hafnia", "design": {"dopant": "Zr", "codopant": "V", "share": 75}, "added_cations_1e14_per_cm2": {"V": 5.44, "Zr": 1.81}, "method": "Learned potentials made this structure. NEP89 quenched the two films, and PET-MAD relaxed them, and then, with every mass set to 25 u, melted the middle of the stack at 5000 K, held it at 3200 K for 4.5 ps, cooled it to 1400 K in 9 ps and then to 100 K, and relaxed it. r²SCAN at 500 eV (PAW, Γ point, dipole correction) then relaxed it for up to 12 steps, towards 0.12 eV/Å. Atoms tagged 0 stayed where the potentials put them, and those tagged 2 moved as one body. The undoped stacks' and crystalline oxides' values were calculated beforehand in the DFT code, with the same PAW files. A threshold shift is the vacuum step of a blank, which is the same stack with a layer of HfO₂, less this stack's.", "check_against_measurements": "This method missed its check: for six elements, differences between mean shifts were 0.32 V off, where 0.25 was allowed and predicting no change gives 0.44. That supports a large change's direction, and not its size. The other quantities are unchecked. No measured shift was compared for V. No measured shift was compared for Zr.", "limits": "There is no silicon channel, gate metal or fixed charge, and the layer was put at the interface by hand. The potentials have no explicit long-range electrostatics. PET-MAD's energies favour large dipoles more than r²SCAN's do, so it probably exaggerates differences between layers. The slab's free faces can set its gap. The melt's height is fixed by an assumed volume for each oxide, which the added thickness mostly repeats.", "note": "This is one small glass. Its step scatters from glass to glass by 0.6 to 1.2 V, depending on the layer, so only the mean of many is a prediction. A state's shares are as the DFT code divides it among the atoms, and another division would give other shares.", "zero_of_the_shifts": "The blank only adds HfO₂ to HfO₂, which should shift nothing, yet its vacuum step lies 0.26 ± 0.05 V from that of the stack with no layer, for an unknown cause. So the zero of these shifts is unsure by about that much, and those from the blank were mostly more negative than the measured ones. This layer's mean shift is negative from the blank and positive from the stack with no layer, so the calculation doesn't show which way it moves a threshold.", "threshold_shift_of_all_cells_V": {"mean": -0.141, "standard_error": 0.065, "cells": 125, "mean_from_the_stack_with_no_layer": 0.126}, "r2SCAN": {"vacuum_step_hafnia_less_silica_eV": -1.92, "slab_gap_eV": 1.92, "highest_filled_state_shares": {"O": 0.95, "Si": 0.0, "Hf": 0.02, "V": 0.01, "Zr": 0.01}, "lowest_empty_state_shares": {"O": 0.24, "Si": 0.0, "Hf": 0.04, "V": 0.72, "Zr": 0.0}, "threshold_shift_V": 0.224, "largest_force_left_eV_per_angstrom": 0.071, "dopants": {"V": {"effective_coordination_number": 3.81, "oxygen_bond_angstrom": 1.712, "share_of_its_oxygens_on_Si": 0.0, "share_of_its_oxygens_on_Hf": 0.57}, "Zr": {"effective_coordination_number": 5.33, "oxygen_bond_angstrom": 2.1, "share_of_its_oxygens_on_Si": 0.0, "share_of_its_oxygens_on_Hf": 0.75}}, "Si_O_Si_bridges": 48, "oxygens_on_one_Si": 0, "O_O_bonds": 0}, "structure_from_the_learned_potentials": {"cell_angstrom": [10.5, 10.5, 30.0], "elements": "O O O O O Si Si O O O O O O O Si O O Si O O O Si Si Si Si O O Si O O O Si O Si O O O O O O O Si O O O Si O Si O O Si Si O O Si O Si O O Si Si O O O Si O Si O O Si O Si O O O O Hf Hf O Hf Hf O O O O O O O O Hf O O Hf Hf O Hf O Hf Hf O O O Hf O Hf Hf O Hf O Hf O O O O Hf O Hf Hf O Hf O Hf O Hf O O O O O O O O O O O O O O O Hf Hf Hf O O V O O O O O V V Zr V O V O O O O O O O Zr O O O O V O O", "tags": "000100001100000111100001011101001111100100100110101111101101001110011110211212212211111222212122211111211222112122121222111211122212112221212112111111111111111111111111111", "positions_angstrom": [[8.595, 2.858, 5.275], [7.49, 2.323, 7.586], [4.572, 2.184, 7.87], [4.346, 8.147, 10.249], [8.938, 7.068, 8.527], [7.246, 3.088, 6.177], [4.482, 1.883, 6.281], [7.182, 4.684, 6.459], [4.368, 9.804, 17.611], [4.966, 0.011, 9.354], [0.291, 10.341, 7.94], [3.583, 8.041, 5.824], [9.866, 8.601, 6.234], [5.073, 6.066, 6.388], [10.054, 2.414, 5.878], [10.003, 4.609, 11.607], [1.879, 5.608, 12.117], [4.911, 1.626, 9.332], [3.783, 2.094, 10.392], [5.875, 2.416, 5.597], [7.478, 7.368, 6.425], [3.532, 6.531, 6.428], [8.811, 2.454, 8.508], [4.555, 7.919, 11.869], [6.568, 6.095, 6.962], [8.791, 3.747, 9.434], [2.552, 10.014, 10.438], [3.898, 2.164, 12.011], [2.935, 6.519, 7.948], [3.397, 4.953, 10.049], [10.207, 0.818, 5.54], [3.209, 9.513, 6.411], [1.71, 4.702, 15.9], [10.168, 8.798, 11.723], [0.919, 9.557, 12.426], [5.482, 1.966, 12.511], [9.005, 1.149, 9.43], [2.65, 5.409, 5.614], [6.499, 6.269, 8.583], [6.301, 2.148, 9.974], [4.184, 0.282, 6.036], [2.167, 3.931, 6.155], [0.966, 5.698, 9.639], [8.343, 9.506, 8.053], [10.048, 2.59, 7.488], [7.677, 6.804, 9.586], [4.466, 1.23, 15.443], [9.527, 10.202, 8.95], [7.819, 5.673, 10.752], [0.786, 3.398, 5.452], [3.361, 5.138, 11.68], [2.434, 9.997, 12.064], [10.002, 9.405, 10.237], [5.978, 8.503, 12.405], [0.554, 5.786, 11.222], [2.064, 4.099, 7.789], [3.742, 9.455, 9.494], [3.42, 8.822, 12.615], [1.741, 9.798, 5.816], [8.572, 4.234, 10.953], [8.673, 8.107, 7.258], [3.147, 9.31, 8.014], [10.449, 7.224, 11.558], [5.12, 7.69, 19.05], [7.31, 9.104, 11.696], [3.262, 2.797, 5.75], [2.335, 5.307, 8.86], [7.366, 8.227, 10.307], [7.203, 0.238, 11.551], [6.788, 1.806, 11.491], [8.725, 8.895, 12.467], [0.245, 10.005, 6.35], [3.841, 2.777, 24.658], [7.226, 9.806, 17.363], [2.487, 2.772, 20.564], [1.399, 2.776, 24.718], [8.932, 1.081, 20.48], [2.548, 4.525, 24.293], [9.049, 8.025, 22.704], [1.084, 9.809, 19.34], [10.46, 6.275, 23.194], [9.089, 9.78, 24.654], [2.3, 6.265, 20.928], [0.934, 6.739, 17.353], [2.782, 2.7, 17.394], [4.965, 9.639, 20.93], [10.425, 3.065, 14.538], [9.089, 2.78, 24.657], [6.647, 2.778, 24.711], [2.548, 1.025, 24.292], [6.328, 1.028, 22.893], [5.598, 3.164, 17.277], [7.794, 4.527, 24.285], [3.561, 4.615, 20.584], [1.399, 9.774, 24.717], [10.462, 2.777, 23.188], [9.051, 1.034, 22.7], [1.282, 2.772, 18.869], [3.654, 1.016, 20.56], [7.757, 9.889, 20.157], [7.076, 4.321, 14.932], [10.475, 1.033, 19.152], [2.548, 8.024, 24.294], [2.924, 0.985, 12.581], [0.865, 6.229, 19.447], [5.21, 6.278, 23.184], [6.324, 4.528, 22.894], [7.795, 8.026, 24.286], [7.482, 7.175, 19.7], [6.196, 2.958, 19.254], [3.801, 1.028, 22.706], [7.61, 6.906, 14.725], [6.648, 6.278, 24.71], [3.841, 9.78, 24.664], [8.906, 8.246, 20.61], [3.8, 8.031, 22.707], [3.734, 7.924, 20.647], [7.798, 1.028, 24.284], [1.076, 1.026, 22.902], [10.464, 9.775, 23.187], [9.916, 6.265, 21.021], [8.952, 4.325, 20.631], [4.958, 2.956, 20.97], [5.21, 2.777, 23.185], [1.742, 9.417, 17.132], [5.259, 1.097, 19.296], [10.191, 2.75, 21.086], [1.074, 4.528, 22.907], [1.401, 6.275, 24.725], [3.844, 6.278, 24.661], [10.209, 9.857, 21.077], [6.649, 9.778, 24.712], [7.289, 4.747, 19.466], [2.45, 9.739, 20.801], [9.046, 4.533, 22.701], [3.797, 4.531, 22.704], [9.089, 6.277, 24.665], [7.674, 2.66, 20.738], [1.076, 8.022, 22.905], [5.857, 9.673, 18.864], [5.21, 9.778, 23.188], [5.683, 2.771, 15.342], [4.912, 6.248, 21.116], [6.326, 8.028, 22.895], [0.171, 4.103, 15.888], [0.104, 2.942, 17.11], [4.317, 4.192, 15.221], [1.611, 0.832, 15.29], [9.88, 0.608, 13.804], [2.285, 4.743, 18.865], [2.257, 7.73, 17.284], [10.497, 1.293, 15.077], [3.131, 0.683, 16.748], [7.684, 5.683, 15.713], [2.396, 7.863, 19.049], [8.042, 0.757, 16.984], [9.648, 0.442, 16.502], [7.847, 3.022, 11.8], [6.652, 6.196, 17.275], [7.861, 1.708, 18.464], [10.329, 4.476, 19.195], [10.325, 8.114, 19.231], [2.435, 0.844, 18.869], [3.642, 4.532, 16.976], [3.509, 6.741, 16.717], [4.399, 6.316, 12.124], [9.392, 5.332, 16.056], [3.588, 3.702, 12.4], [6.261, 6.239, 18.908], [7.377, 1.551, 15.682], [4.85, 4.857, 18.942]]}, "structure_after_r2SCAN": {"cell_angstrom": [10.5, 10.5, 30.0], "elements": "O O O O O Si Si O O O O O O O Si O O Si O O O Si Si Si Si O O Si O O O Si O Si O O O O O O O Si O O O Si O Si O O Si Si O O Si O Si O O Si Si O O O Si O Si O O Si O Si O O O O Hf Hf O Hf Hf O O O O O O O O Hf O O Hf Hf O Hf O Hf Hf O O O Hf O Hf Hf O Hf O Hf O O O O Hf O Hf Hf O Hf O Hf O Hf O O O O O O O O O O O O O O O Hf Hf Hf O O V O O O O O V V Zr V O V O O O O O O O Zr O O O O V O O", "tags": "000100001100000111100001011101001111100100100110101111101101001110011110211212212211111222212122211111211222112122121222111211122212112221212112111111111111111111111111111", "positions_angstrom": [[8.595, 2.858, 5.275], [7.49, 2.323, 7.586], [4.572, 2.184, 7.87], [4.242, 8.162, 10.246], [8.938, 7.068, 8.527], [7.246, 3.088, 6.177], [4.482, 1.883, 6.281], [7.182, 4.684, 6.459], [3.488, 10.859, 17.392], [4.892, 0.048, 9.432], [0.291, 10.341, 7.94], [3.583, 8.041, 5.824], [9.866, 8.601, 6.234], [5.073, 6.066, 6.388], [10.054, 2.414, 5.878], [9.986, 4.635, 11.575], [1.869, 5.498, 12.13], [4.872, 1.663, 9.348], [3.742, 2.183, 10.394], [5.875, 2.416, 5.597], [7.478, 7.368, 6.425], [3.532, 6.531, 6.428], [8.811, 2.454, 8.508], [4.48, 7.974, 11.858], [6.568, 6.095, 6.962], [8.779, 3.759, 9.42], [2.461, 10.046, 10.433], [3.91, 2.169, 12.009], [2.935, 6.519, 7.948], [3.393, 4.944, 10.066], [10.207, 0.818, 5.54], [3.209, 9.513, 6.411], [0.751, 5.652, 15.662], [10.146, 8.819, 11.734], [0.827, 9.68, 12.47], [5.461, 1.857, 12.426], [9.017, 1.153, 9.432], [2.65, 5.409, 5.614], [6.499, 6.269, 8.583], [6.284, 2.165, 9.946], [4.184, 0.282, 6.036], [2.167, 3.931, 6.155], [0.982, 5.737, 9.65], [8.343, 9.506, 8.053], [10.048, 2.59, 7.488], [7.67, 6.815, 9.575], [3.621, 2.325, 15.228], [9.527, 10.202, 8.95], [7.816, 5.701, 10.751], [0.786, 3.398, 5.452], [3.376, 5.151, 11.692], [2.356, 10.057, 12.058], [9.986, 9.385, 10.235], [5.905, 8.59, 12.326], [0.564, 5.794, 11.23], [2.064, 4.099, 7.789], [3.671, 9.487, 9.507], [3.332, 8.867, 12.606], [1.741, 9.798, 5.816], [8.552, 4.254, 10.932], [8.673, 8.107, 7.258], [3.147, 9.31, 8.014], [10.543, 7.26, 11.621], [4.17, 8.752, 18.815], [7.283, 9.125, 11.658], [3.262, 2.797, 5.75], [2.335, 5.307, 8.86], [7.344, 8.234, 10.284], [7.251, 0.248, 11.476], [6.787, 1.8, 11.453], [8.688, 8.867, 12.451], [0.245, 10.005, 6.35], [2.894, 3.832, 24.427], [6.325, 10.924, 17.12], [1.578, 3.817, 20.358], [0.453, 3.832, 24.488], [8.024, 2.133, 20.238], [1.602, 5.581, 24.062], [8.102, 9.081, 22.473], [0.181, 10.856, 19.088], [9.514, 7.33, 22.963], [8.143, 10.836, 24.424], [1.368, 7.321, 20.707], [-0.023, 7.777, 17.109], [1.91, 3.756, 17.212], [4.042, 10.701, 20.699], [9.444, 3.878, 14.338], [8.142, 3.835, 24.426], [5.701, 3.833, 24.48], [1.601, 2.081, 24.061], [5.382, 2.084, 22.662], [4.723, 4.267, 17.03], [6.848, 5.583, 24.055], [2.628, 5.663, 20.36], [0.452, 10.829, 24.486], [9.515, 3.833, 22.957], [8.105, 2.089, 22.47], [0.375, 3.813, 18.673], [2.763, 2.066, 20.325], [6.849, 10.956, 19.912], [6.119, 5.507, 14.66], [9.572, 2.067, 18.918], [1.601, 9.08, 24.063], [2.874, 1.036, 12.569], [-0.066, 7.272, 19.207], [4.263, 7.333, 22.953], [5.378, 5.584, 22.664], [6.849, 9.082, 24.055], [6.546, 8.302, 19.423], [5.292, 4.018, 19.013], [2.854, 2.084, 22.476], [6.92, 8.051, 14.769], [5.702, 7.334, 24.479], [2.895, 10.836, 24.433], [7.996, 9.306, 20.375], [2.853, 9.087, 22.476], [2.788, 8.983, 20.411], [6.851, 2.084, 24.053], [0.13, 2.082, 22.672], [9.517, 10.831, 22.957], [8.972, 7.324, 20.779], [8.024, 5.377, 20.405], [4.038, 4.008, 20.737], [4.264, 3.833, 22.954], [0.839, 10.473, 16.927], [4.376, 2.155, 19.064], [9.274, 3.8, 20.854], [0.128, 5.584, 22.676], [0.454, 7.33, 24.494], [2.897, 7.333, 24.43], [9.289, 10.909, 20.847], [5.702, 10.834, 24.481], [6.324, 5.838, 19.342], [1.534, 10.772, 20.558], [8.099, 5.589, 22.471], [2.85, 5.587, 22.473], [8.143, 7.332, 24.435], [6.757, 3.696, 20.49], [0.13, 9.077, 22.674], [4.976, 10.718, 18.63], [4.263, 10.834, 22.958], [4.778, 3.905, 15.088], [4.002, 7.308, 20.872], [5.379, 9.084, 22.664], [-0.763, 4.989, 15.662], [-0.769, 3.904, 16.929], [3.376, 5.288, 15.0], [0.83, 1.85, 15.071], [9.304, 1.278, 13.444], [1.344, 5.791, 18.655], [1.303, 8.766, 17.033], [9.697, 2.113, 14.725], [2.295, 1.753, 16.534], [6.804, 6.723, 15.601], [1.473, 8.878, 18.799], [7.175, 1.849, 16.716], [8.758, 1.441, 16.164], [7.791, 3.065, 11.767], [5.712, 7.185, 17.108], [7.01, 2.806, 18.194], [9.389, 5.52, 18.966], [9.409, 9.17, 19.002], [1.541, 1.899, 18.658], [2.706, 5.593, 16.754], [2.561, 7.788, 16.482], [4.358, 6.372, 12.13], [8.45, 6.172, 15.967], [3.773, 3.75, 12.49], [5.302, 7.308, 18.737], [6.494, 2.687, 15.454], [3.906, 5.905, 18.72]]}, "run_times": ["melt and quench of 2 cells with the learned potential PET-MAD, 64 runs (171 atoms): 2,370 to 6,006 s each on 4 vCPUs (AMD EPYC, Intel Xeon).", "r²SCAN relaxation, 128 runs (171 atoms): 114 to 1,258 s each on 16 vCPUs (AMD EPYC, Intel Xeon).", "HSE06 single point, 3 runs (171 atoms): 1,173 to 1,382 s each on 16 vCPUs (Intel Xeon)."]}